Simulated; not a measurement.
{"formula": "Pd5CuIn2", "space_group": "Pbam", "property": "relaxed structure and formation energy", "method": {"name": "r²SCAN", "program": "dft", "known_error": "On alloys and other crystals with few anions or none in our tests, it missed measured formation enthalpies by 0.05 eV per atom and volumes by 1.5% on average. Its competing phases and elements may have used any of our builds. Put on one zero, their energies agreed within 0.13 meV per atom in nine of ten, but about one magnetic run in fifty ended in another state."}, "notes": ["A learned potential took the relaxation's first steps, and DFT finished it. No distortion of lower symmetry was looked for, except any that an order of spins or orbitals brings, so the crystal may be unstable against one.", "The hull is built from a list of measured and predicted phases of these elements, in the same method. Most of those were relaxed by a learned potential and then loosely by DFT, which in a few left the potential's cell as it was.", "In our tests the cohesive energies of 22 transition metals missed by 0.4 eV per atom on average, and a compound carries its elements' errors in proportion.", "The states at the Fermi level are averaged over about 0.1 eV.", "A label such as Pd1 counts that element's sites, in the structure's order.", "The formation energy is relative to fcc Pd (ferromagnetic in r²SCAN, unlike the real metal; the moments lower that metal by about 10 meV per Pd atom), fcc Cu and tetragonal In.", "Our list of phases has no other structure of this formula, so none was compared."], "values": {"formation_energy_eV_per_atom": -0.468, "energy_above_hull_meV_per_atom": 4, "cohesive_energy_eV_per_atom": 4.12, "band_gap_eV": 0.0, "states_at_fermi_level_per_eV_per_atom": 0.29, "unenhanced_sommerfeld_coefficient_mJ_per_K2_per_mol_of_atoms": 0.69, "density_g_per_cm3": 10.96, "volume_Å3_per_atom": 15.63, "magnetic_order": "none", "dimensions_of_bonding": 3, "is_polar": false, "nearest_neighbours_Å": {"Pd–Cu": 2.64, "Pd–In": 2.74}, "neighbours": {"Pd1": "4 In at 2.77 Å, 2 Cu at 2.77 Å and 6 Pd (2 at 2.84 and 4 at 2.90 Å) [cuboctahedron]", "Pd2": "1 Cu at 2.68 Å, 4 In (2 at 2.74 and 2 at 2.84 Å) and 7 Pd at 2.78 to 2.94 Å [cuboctahedron]", "Pd3": "2 Cu at 2.64 Å, 4 In (1 at 2.75, 2 at 2.79 and 1 at 2.80 Å) and 6 Pd (2 at 2.88, 2 at 2.90 and 2 at 2.94 Å)", "Cu": "8 Pd (4 at 2.64, 2 at 2.68 and 2 at 2.77 Å) and 4 In at 3.01 Å [cuboctahedron]", "In": "10 Pd at 2.74 to 2.84 Å and 2 Cu at 3.01 Å [cuboctahedron]"}, "shortest_distances_of_other_pairs_Å": {"In–In": 3.72}, "lowest_mixture_of_other_formulas": [{"formula": "Pd3In", "space_group": "I4/mmm", "share_of_atoms": 0.5, "formation_energy_eV_per_atom": -0.503, "structure_is_from": "the Materials Project"}, {"formula": "Pd2CuIn", "space_group": "I4/mmm", "share_of_atoms": 0.5, "formation_energy_eV_per_atom": -0.442, "structure_is_from": "OQMD"}], "energy_above_that_mixture_meV_per_atom": 4}, "structure": {"cell": {"a": 5.549, "b": 10.994, "c": 4.1}, "sites": [["Pd", "2a", 0, 0, 0], ["Pd", "4g", 0.0507, 0.2574, 0], ["Pd", "4h", 0.2041, 0.6113, 0.5], ["Cu", "2c", 0, 0.5, 0], ["In", "4h", 0.204, 0.866, 0.5]], "relaxed_in": "r²SCAN", "before_relaxation": {"source": "a calculated one from the Alexandria database", "space_group": "Pbam", "cell": {"a": 5.622, "b": 11.125, "c": 4.144}, "sites": [["Pd", "2a", 0, 0, 0], ["Pd", "4g", 0.0471, 0.2568, 0], ["Pd", "4h", 0.2066, 0.6119, 0.5], ["Cu", "2c", 0, 0.5, 0], ["In", "4h", 0.2064, 0.8662, 0.5]]}}, "notes_on_the_results": {"notes": ["The relaxed crystal is itself among the listed phases, one from Alexandria.", "No lower state came from starting with parallel spins.", "Its electrons could fill whole bands, but these overlap the next by at least 1.55 eV."]}, "run_times": {"relaxation_and_ground_state": ["The learned potential PET-MAD, first guess at the structure, which DFT may not use (16 atoms): 13 s on 4 vCPUs (Intel Xeon).", "r²SCAN single point, 2 runs (16 atoms): 15 s (32 k-points, spin-polarised) and 33 s (140 k-points, light settings) on 4 vCPUs.", "r²SCAN single point, 3 runs (16 atoms): from 11 s (140 k-points, spin-polarised, light settings) to 15 s (378 k-points) on 16 vCPUs (AMD EPYC), summing to 39 s.", "r²SCAN relaxation (16 atoms, 168 k-points, 5 steps): 15 s on 16 vCPUs (AMD EPYC).", "r²SCAN single point with band energies (16 atoms, 180 k-points, bands at 170 k-points): 30 s on 16 vCPUs (AMD EPYC).", "Together these used 26 vCPU-minutes."]}}